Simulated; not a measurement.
{"formula": "La5Ni2Ag", "space_group": "I4/mcm", "property": "magnetic moments under pressure", "method": {"name": "r²SCAN, from cells of slightly less and more volume with the shape and atoms relaxed, at 0 K", "program": "dft", "known_error": "In our tests of r²SCAN on three strongly magnetic metals, the net moment's fall with pressure was within 12% of the measured one in two of them, but three times too small in YFe₂, and in 29 crystals whose d ln m/d ln V was 1 or more, another meta-GGA found no magnetic order in half, and typically differed by a factor of two in the rest."}, "caution": "Some of these results are doubtful; see the notes after them.", "values": {"log_moment_slope_with_log_volume": null, "hydrostatic_bulk_modulus_GPa": 42.9}, "structure": {"cell": {"a": 8.063, "c": 13.531}, "sites": [["La", "4c", 0, 0, 0], ["La", "16l", 0.1589, 0.6589, 0.1367], ["Ni", "8h", 0.3805, 0.8805, 0], ["Ag", "4a", 0, 0, 0.25]], "relaxed_in": "r²SCAN", "starting_structure": "a calculated one from the Alexandria database"}, "ground_state": {"method": "r²SCAN", "program": "dft", "energy_above_hull_meV_per_atom": 27, "magnetic_order": "ferromagnetic"}, "notes_on_the_results": {"notes": ["With 2% less and more volume (steps of 0.02 in ln V), and the shape and atoms relaxed, in the same magnetic order, the pressure changes by +0.89 and −0.82 GPa, which is a bulk modulus of 42.9 GPa. Each 1% of volume changes a by 0.27% and c by 0.46%.", "The integral of the spin density's size, which is 0.25 μB per atom, changes by −0.73% when squeezed and by −0.32% when stretched. Those make no single slope, as where the spin state changes. The squeezed side alone gives a d ln m/d ln V of 0.36 and the stretched side −0.16, and neither counts as a result.", "Its elastic constants didn't settle whether the structure is mechanically stable, and these results are for it with its symmetry kept.", "The remaining notes are on the crystal's structure and ground state.", "DFT often gives a metal weak moments that the real one lacks, so this one's may not be real."]}, "run_times": {"this_property": ["r²SCAN relaxation in a fixed cell, 7 runs (16 atoms, 200 k-points, spin-polarised): from 40 s (3 steps) to 1.7 min (2 steps) on 16 vCPUs, summing to 9.4 min."]}}